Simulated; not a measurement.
{"material": "amorphous SiO₂/largely crystalline HfO₂ with an oxide layer of 75% V and 25% Be", "family": "dipole layers between amorphous silica and largely crystalline hafnia", "design": {"dopant": "Be", "codopant": "V", "share": 75}, "added_cations_1e14_per_cm2": {"Be": 1.81, "V": 5.44}, "method": "Learned potentials made this structure. NEP89 quenched the two films, and PET-MAD relaxed them, and then, with every mass set to 25 u, melted the middle of the stack at 5000 K, held it at 3200 K for 4.5 ps, cooled it to 1400 K in 9 ps and then to 100 K, and relaxed it. r²SCAN at 500 eV (PAW, Γ point, dipole correction) then relaxed it for up to 12 steps, towards 0.12 eV/Å. Atoms tagged 0 stayed where the potentials put them, and those tagged 2 moved as one body. The undoped stacks' and crystalline oxides' values were calculated beforehand in the DFT code, with the same PAW files. A threshold shift is the vacuum step of a blank, which is the same stack with a layer of HfO₂, less this stack's.", "check_against_measurements": "This method missed its check: for six elements, differences between mean shifts were 0.32 V off, where 0.25 was allowed and predicting no change gives 0.44. That supports a large change's direction, and not its size. The other quantities are unchecked. No measured shift was compared for Be. No measured shift was compared for V.", "limits": "There is no silicon channel, gate metal or fixed charge, and the layer was put at the interface by hand. The potentials have no explicit long-range electrostatics. PET-MAD's energies favour large dipoles more than r²SCAN's do, so it probably exaggerates differences between layers. The slab's free faces can set its gap. The melt's height is fixed by an assumed volume for each oxide, which the added thickness mostly repeats.", "note": "This is one small glass. Its step scatters from glass to glass by 0.6 to 1.2 V, depending on the layer, so only the mean of many is a prediction. A state's shares are as the DFT code divides it among the atoms, and another division would give other shares.", "zero_of_the_shifts": "The blank only adds HfO₂ to HfO₂, which should shift nothing, yet its vacuum step lies 0.26 ± 0.05 V from that of the stack with no layer, for an unknown cause. So the zero of these shifts is unsure by about that much, and those from the blank were mostly more negative than the measured ones.", "threshold_shift_of_all_cells_V": {"mean": 0.0, "standard_error": 0.072, "cells": 127, "mean_from_the_stack_with_no_layer": 0.265}, "r2SCAN": {"vacuum_step_hafnia_less_silica_eV": -0.52, "slab_gap_eV": 1.505, "highest_filled_state_shares": {"Si": 0.0, "O": 0.95, "Hf": 0.05, "V": 0.0, "Be": 0.0}, "lowest_empty_state_shares": {"Si": 0.0, "O": 0.22, "Hf": 0.03, "V": 0.74, "Be": 0.0}, "threshold_shift_V": -1.008, "largest_force_left_eV_per_angstrom": 0.111, "dopants": {"Be": {"effective_coordination_number": 3.95, "oxygen_bond_angstrom": 1.644, "share_of_its_oxygens_on_Si": 0.12, "share_of_its_oxygens_on_Hf": 0.75}, "V": {"effective_coordination_number": 3.74, "oxygen_bond_angstrom": 1.715, "share_of_its_oxygens_on_Si": 0.17, "share_of_its_oxygens_on_Hf": 0.52}}, "Si_O_Si_bridges": 43, "oxygens_on_one_Si": 10, "O_O_bonds": 0}, "structure_from_the_learned_potentials": {"cell_angstrom": [10.5, 10.5, 29.0], "elements": "Si O O O O O O O O O Si O Si O O Si Si Si O O O O Si O O O O O Si O O Si O O O Si Si O O O O O O O O Si O Si O O Si Si Si O Si Si Si Si O O Si O O Si O O O Si O O Si O O O Hf Hf Hf O O Hf Hf O O O O Hf O O O Hf O O Hf O O O Hf O O Hf Hf Hf O Hf O O O O Hf O Hf O O O Hf Hf O O O O Hf O Hf O Hf O O O O Hf O O O O O O O Hf O O O O Hf Hf O O O V V O Be O O V O O V O O O Be V V O O O O O O", "tags": "1011111110001011000010010010010011111100010010001011111110001100110001112112111111112222111212121212212112212222211121222121221212221121112112221111111111111111111111111", "positions_angstrom": [[6.831, 4.214, 11.211], [1.604, 3.578, 8.472], [9.065, 1.694, 9.283], [9.69, 1.253, 11.79], [7.969, 5.312, 11.386], [8.076, 9.931, 9.952], [7.267, 9.892, 18.13], [6.053, 4.487, 9.808], [5.618, 9.2, 10.245], [5.848, 6.997, 8.834], [1.526, 3.075, 6.938], [8.261, 9.441, 5.207], [9.127, 2.339, 10.751], [1.726, 1.472, 6.873], [6.573, 9.757, 12.528], [1.171, 6.569, 10.931], [8.939, 3.014, 5.853], [4.393, 4.19, 6.88], [9.164, 0.213, 7.33], [5.529, 4.785, 5.822], [4.062, 0.85, 10.334], [5.599, 0.946, 6.036], [9.341, 0.075, 5.713], [10.444, 5.838, 13.883], [7.541, 5.536, 7.392], [2.897, 3.779, 6.275], [3.978, 10.321, 16.521], [0.413, 10.182, 5.451], [8.28, 0.438, 8.651], [10.126, 6.714, 11.386], [4.138, 5.215, 8.113], [7.196, 8.347, 5.839], [3.323, 1.65, 14.962], [7.754, 7.904, 11.469], [0.106, 8.669, 13.659], [0.848, 7.165, 13.704], [1.54, 8.927, 9.266], [7.619, 2.809, 11.23], [1.435, 9.415, 7.691], [3.192, 10.084, 5.803], [8.231, 4.339, 5.15], [3.546, 5.302, 13.213], [5.116, 2.912, 7.576], [6.744, 0.899, 8.366], [8.612, 6.78, 9.331], [7.1, 5.345, 5.832], [7.702, 2.66, 6.877], [7.386, 6.855, 8.335], [3.047, 9.041, 9.833], [7.171, 6.848, 5.152], [1.227, 3.659, 10.052], [5.027, 5.689, 9.378], [3.1, 1.484, 11.464], [10.164, 3.564, 10.497], [4.348, 9.94, 9.61], [8.62, 6.675, 10.924], [7.019, 9.274, 11.017], [1.708, 10.411, 6.434], [7.702, 8.119, 7.369], [9.097, 1.572, 5.062], [5.791, 8.747, 13.58], [0.56, 9.673, 10.333], [4.488, 10.1, 8.032], [6.295, 1.896, 7.174], [1.297, 7.332, 9.503], [2.025, 2.46, 10.764], [5.653, 8.899, 5.857], [4.717, 10.113, 6.422], [10.487, 3.394, 6.364], [1.694, 5.076, 10.666], [4.707, 5.946, 12.334], [4.313, 6.15, 10.759], [4.864, 6.129, 23.938], [2.608, 2.918, 17.747], [4.118, 3.524, 13.946], [6.303, 9.632, 22.412], [7.617, 3.166, 17.507], [1.787, 7.191, 12.335], [5.697, 4.481, 17.679], [6.232, 0.819, 19.346], [0.354, 7.895, 19.7], [8.904, 1.768, 16.431], [5.94, 2.65, 20.297], [4.054, 2.287, 12.452], [2.422, 6.131, 23.887], [1.052, 2.631, 22.406], [10.115, 9.631, 23.938], [5.188, 0.882, 22.12], [0.936, 5.978, 20.273], [4.149, 1.845, 16.957], [0.855, 2.853, 15.69], [10.437, 7.881, 22.124], [2.113, 0.791, 19.61], [5.189, 7.88, 22.125], [0.667, 0.614, 18.277], [10.438, 4.382, 22.122], [9.22, 0.232, 17.987], [2.422, 2.631, 23.88], [6.331, 6.346, 20.27], [8.969, 4.379, 23.515], [6.306, 2.631, 22.416], [9.174, 4.86, 20.183], [10.115, 6.13, 23.938], [7.465, 8.148, 19.479], [3.634, 6.525, 17.08], [5.188, 4.38, 22.124], [2.464, 0.878, 21.924], [3.08, 4.358, 15.59], [1.054, 6.132, 22.412], [2.422, 9.634, 23.885], [3.716, 4.378, 23.512], [7.673, 2.633, 23.894], [7.716, 4.376, 21.931], [6.051, 1.824, 17.523], [5.553, 4.586, 19.744], [0.379, 10.277, 12.218], [7.716, 0.886, 21.931], [1.497, 2.543, 20.317], [7.715, 7.88, 21.93], [4.863, 9.63, 23.936], [3.716, 0.879, 23.51], [10.274, 3.934, 18.975], [6.303, 6.129, 22.414], [7.631, 4.322, 19.114], [3.717, 7.879, 23.513], [7.673, 9.634, 23.885], [7.386, 7.45, 17.516], [2.466, 4.382, 21.926], [6.234, 9.538, 20.332], [8.968, 7.88, 23.514], [10.117, 2.629, 23.935], [10.437, 0.88, 22.12], [8.166, 1.688, 18.912], [9.295, 3.292, 14.056], [4.864, 2.628, 23.938], [1.712, 9.836, 15.263], [8.535, 4.476, 16.281], [1.809, 4.26, 19.348], [7.673, 6.132, 23.887], [9.31, 9.174, 19.386], [9.07, 6.769, 19.71], [2.466, 7.88, 21.93], [1.053, 9.631, 22.41], [8.969, 0.88, 23.515], [5.478, 5.876, 15.32], [2.217, 0.414, 12.342], [10.293, 0.612, 14.274], [8.001, 8.198, 16.118], [1.977, 6.65, 16.78], [1.36, 9.537, 20.311], [0.058, 9.676, 15.026], [3.669, 4.894, 19.446], [6.728, 8.606, 14.918], [9.984, 2.141, 15.082], [1.237, 7.734, 17.883], [7.635, 5.379, 13.927], [4.654, 5.064, 16.378], [4.367, 9.46, 13.975], [4.044, 0.891, 18.921], [5.261, 3.269, 15.575], [1.909, 3.736, 16.511], [8.961, 5.088, 14.697], [3.259, 10.383, 15.012], [1.368, 5.129, 17.29], [5.384, 7.317, 12.883], [5.706, 4.546, 12.387], [9.382, 9.435, 16.228], [8.858, 6.989, 15.462], [1.716, 7.14, 15.121]]}, "structure_after_r2SCAN": {"cell_angstrom": [10.5, 10.5, 29.0], "elements": "Si O O O O O O O O O Si O Si O O Si Si Si O O O O Si O O O O O Si O O Si O O O Si Si O O O O O O O O Si O Si O O Si Si Si O Si Si Si Si O O Si O O Si O O O Si O O Si O O O Hf Hf Hf O O Hf Hf O O O O Hf O O O Hf O O Hf O O O Hf O O Hf Hf Hf O Hf O O O O Hf O Hf O O O Hf Hf O O O O Hf O Hf O Hf O O O O Hf O O O O O O O Hf O O O O Hf Hf O O O V V O Be O O V O O V O O O Be V V O O O O O O", "tags": "1011111110001011000010010010010011111100010010001011111110001100110001112112111111112222111212121212212112212222211121222121221212221121112112221111111111111111111111111", "positions_angstrom": [[6.924, 4.266, 11.187], [1.604, 3.578, 8.472], [9.042, 1.705, 9.298], [9.777, 1.3, 11.8], [8.104, 5.316, 11.226], [8.14, 9.894, 9.901], [7.884, 10.212, 18.059], [6.051, 4.477, 9.825], [5.672, 9.23, 10.262], [5.848, 6.997, 8.834], [1.526, 3.075, 6.938], [8.261, 9.441, 5.207], [9.178, 2.361, 10.757], [1.726, 1.472, 6.873], [6.764, 9.854, 12.486], [1.274, 6.641, 10.897], [8.939, 3.014, 5.853], [4.393, 4.19, 6.88], [9.164, 0.213, 7.33], [5.529, 4.785, 5.822], [4.219, 0.955, 10.292], [5.599, 0.946, 6.036], [9.341, 0.075, 5.713], [10.938, 6.044, 13.873], [7.541, 5.536, 7.392], [2.897, 3.779, 6.275], [4.439, 10.548, 16.602], [0.413, 10.182, 5.451], [8.28, 0.438, 8.651], [10.231, 6.788, 11.371], [4.138, 5.215, 8.113], [7.196, 8.347, 5.839], [3.799, 1.83, 14.964], [7.81, 7.899, 11.446], [0.538, 8.876, 13.667], [1.305, 7.385, 13.677], [1.599, 8.986, 9.269], [7.68, 2.847, 11.266], [1.435, 9.415, 7.691], [3.192, 10.084, 5.803], [8.231, 4.339, 5.15], [3.712, 5.438, 13.208], [5.116, 2.912, 7.576], [6.744, 0.899, 8.366], [8.662, 6.844, 9.281], [7.1, 5.345, 5.832], [7.702, 2.66, 6.877], [7.386, 6.855, 8.335], [3.091, 9.145, 9.868], [7.171, 6.848, 5.152], [1.284, 3.699, 10.055], [5.04, 5.687, 9.379], [3.284, 1.625, 11.429], [10.226, 3.575, 10.481], [4.418, 10.0, 9.622], [8.732, 6.722, 10.873], [7.101, 9.284, 10.992], [1.708, 10.411, 6.434], [7.702, 8.119, 7.369], [9.097, 1.572, 5.062], [6.05, 8.867, 13.596], [0.635, 9.748, 10.332], [4.488, 10.1, 8.032], [6.295, 1.896, 7.174], [1.376, 7.388, 9.463], [2.132, 2.53, 10.749], [5.653, 8.899, 5.857], [4.717, 10.113, 6.422], [10.487, 3.394, 6.364], [1.751, 5.13, 10.638], [4.854, 6.105, 12.334], [4.402, 6.224, 10.77], [5.623, 6.516, 23.864], [3.221, 3.184, 17.708], [4.432, 3.698, 13.916], [7.062, 10.019, 22.337], [8.22, 3.467, 17.477], [2.018, 7.341, 12.191], [6.365, 4.749, 17.569], [6.866, 1.154, 19.294], [1.049, 8.267, 19.617], [9.487, 2.08, 16.351], [6.641, 3.029, 20.202], [4.212, 2.504, 12.375], [3.182, 6.518, 23.813], [1.812, 3.018, 22.332], [10.874, 10.018, 23.864], [5.947, 1.269, 22.046], [1.671, 6.377, 20.198], [4.745, 2.088, 16.93], [1.414, 3.164, 15.633], [11.196, 8.268, 22.049], [2.742, 1.164, 19.515], [5.948, 8.267, 22.05], [1.273, 0.952, 18.197], [11.198, 4.769, 22.048], [9.828, 0.535, 17.902], [3.182, 3.018, 23.805], [7.052, 6.716, 20.185], [9.728, 4.766, 23.441], [7.065, 3.018, 22.342], [9.854, 5.23, 20.11], [10.874, 6.517, 23.864], [8.142, 8.489, 19.412], [4.258, 6.816, 16.934], [5.948, 4.767, 22.05], [3.223, 1.266, 21.85], [3.599, 4.659, 15.591], [1.813, 6.519, 22.338], [3.182, 10.022, 23.81], [4.476, 4.765, 23.438], [8.433, 3.02, 23.82], [8.476, 4.763, 21.857], [6.668, 2.116, 17.432], [6.253, 4.954, 19.66], [0.602, 10.429, 12.197], [8.475, 1.273, 21.857], [2.226, 2.917, 20.26], [8.474, 8.268, 21.856], [5.623, 10.017, 23.861], [4.476, 1.266, 23.435], [10.974, 4.26, 18.976], [7.062, 6.516, 22.34], [8.318, 4.701, 19.017], [4.477, 8.266, 23.439], [8.432, 10.021, 23.81], [7.954, 7.75, 17.448], [3.226, 4.769, 21.851], [6.958, 9.896, 20.28], [9.727, 8.267, 23.44], [10.876, 3.016, 23.861], [11.196, 1.267, 22.046], [8.804, 2.002, 18.842], [9.838, 3.54, 13.96], [5.623, 3.015, 23.864], [2.099, 10.066, 15.412], [9.035, 4.751, 16.159], [2.51, 4.647, 19.326], [8.433, 6.519, 23.812], [9.977, 9.528, 19.315], [9.785, 7.128, 19.588], [3.225, 8.267, 21.855], [1.812, 10.018, 22.336], [9.728, 1.267, 23.44], [6.032, 6.065, 15.18], [2.451, 0.513, 12.287], [10.785, 0.867, 14.228], [8.458, 8.466, 16.008], [2.596, 6.932, 16.691], [2.05, 9.912, 20.226], [0.527, 9.926, 15.004], [4.383, 5.258, 19.27], [7.079, 8.773, 14.866], [10.55, 2.429, 15.005], [1.913, 8.059, 17.782], [8.131, 5.597, 13.736], [5.25, 5.276, 16.289], [4.663, 9.614, 14.046], [4.709, 1.226, 18.892], [5.693, 3.497, 15.489], [2.466, 4.009, 16.513], [9.425, 5.34, 14.584], [3.654, 10.579, 15.122], [1.98, 5.439, 17.282], [5.535, 7.467, 12.891], [5.902, 4.722, 12.419], [9.839, 9.696, 16.132], [9.274, 7.254, 15.3], [2.264, 7.395, 15.014]]}, "run_times": ["melt and quench of 2 cells with the learned potential PET-MAD, 64 runs (169 atoms): 3,076 to 5,686 s each on 4 vCPUs (AMD EPYC, Intel Xeon).", "r²SCAN relaxation, 127 runs (169 atoms): 107 to 1,197 s each on 16 vCPUs (AMD EPYC, Intel Xeon).", "HSE06 single point, 4 runs (169 atoms): 589 to 665 s each on 16 vCPUs (AMD EPYC)."]}